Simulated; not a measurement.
{"formula": "RbCrF5", "space_group": "Pmc2_1", "property": "band gap and magnetic moments under pressure", "method": {"name": "r²SCAN+U (U = 1 eV on Cr), from cells of slightly less and more volume with the shape and atoms relaxed, at 0 K", "program": "dft", "known_error": "In our tests of r²SCAN on nine mostly stiff crystals without moments, the gap's dE/d ln V was on average 1.0 eV from the measured one and its dE/dP 7 meV per GPa, though a soft crystal's error per GPa can be many times that, and those tests say nothing of a magnet's slopes."}, "notes": ["The remaining notes are on the crystal's structure and ground state.", "In our tests on five chlorides and bromides, the gap in r²SCAN with a U was up to 1.5 eV too narrow. We have tested no fluoride, whose gap may be several eV too narrow.", "r²SCAN+U can choose the wrong magnetic order, or give one to a crystal that really has none."], "caution": "Some of these results are doubtful; see the notes after them.", "structure": {"cell": {"a": 5.605, "b": 7.697, "c": 9.975}, "sites": [["Rb", "2a", 0, 0.122, 0], ["Rb", "2b", 0.5, 0.3772, 0.3492], ["Cr", "2a", 0, 0.4188, 0.6496], ["Cr", "2b", 0.5, 0.1167, 0.7451], ["F", "2a", 0, 0.2388, 0.5401], ["F", "2a", 0, 0.4425, 0.293], ["F", "2b", 0.5, 0.1516, 0.5705], ["F", "2b", 0.5, 0.154, 0.9212], ["F", "4c", 0.2275, 0.4601, 0.0672], ["F", "4c", 0.248, 0.295, 0.7509], ["F", "4c", 0.274, 0.0462, 0.2488]], "relaxed_in": "r²SCAN+U (U = 1 eV on Cr)", "starting_structure": "a calculated one from the Materials Project"}, "values": {"gap_slope_with_pressure_meV_per_GPa": -22.2, "gap_slope_with_log_volume_eV": 0.47, "least_direct_gap_slope_with_log_volume_eV": 0.47, "log_moment_slope_with_log_volume": 0.01, "hydrostatic_bulk_modulus_GPa": 21.3}, "ground_state": {"method": "r²SCAN+U", "program": "dft", "energy_above_hull_meV_per_atom": 0, "band_gap_eV": 1.31, "magnetic_order": "antiferromagnetic"}, "notes_on_the_results": {"notes": ["With 2% less and more volume (steps of 0.02 in ln V), and the shape and atoms relaxed, in the same magnetic order, the pressure changes by +0.45 and −0.40 GPa, which is a bulk modulus of 21.3 GPa. Each 1% of volume changes a by 0.15%, b by 0.18% and c by 0.67%.", "The r²SCAN+U gap changes by −10 meV when squeezed and by +8 meV when stretched, so dE/d ln V is 0.47 eV and dE/dP is −22.2 meV per GPa.", "The gap stays direct, so the least direct gap has nearly the same slope.", "The integral of the spin density's size, which is 0.32 μB per atom, changes by −0.03% when squeezed and by +0.02% when stretched, so d ln m/d ln V is 0.01.", "Its elastic constants didn't settle whether the structure is mechanically stable, and these results are for it with its symmetry kept.", "A slope of under 1 eV in the volume is within the method's error, so even its sign is unsure."]}, "run_times": {"this_property": ["r²SCAN+U relaxation in a fixed cell, 6 runs (28 atoms, 90 k-points, spin-polarised): from 69 s (2 steps) to 3.5 min (7 steps) on 16 vCPUs (AMD EPYC), summing to 14 min.", "r²SCAN+U single point with band energies, 3 runs (28 atoms, 90 k-points, bands at 70 k-points, spin-polarised): 72 s to 1.7 min each on 16 vCPUs (AMD EPYC), summing to 4.3 min.", "Together these used 4.8 vCPU-hours."]}}